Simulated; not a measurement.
{"formula": "La2WO6", "space_group": "Pmn2_1", "property": "point defect", "of": {"defect": "interstitial W"}, "method": {"name": "r²SCAN supercell at one k-point, searched from several starting structures in PBEsol, corrected for its size, and set against HSE06's band edges", "program": "VASP 6.6.1, with our DFT code for the band edges and the permittivity, and pydefect 0.10.1 for the correction", "known_error": "This sort of defect wasn't checked systematically, but donors' levels deeper than 0.1 eV were 0.4 eV from measured ones on average, and anion vacancies' 0.6 eV; formation energies were 0.5 eV off for Schottky and Frenkel pairs, nearly all in halides, and a like calculation of neutral oxygen vacancies was 0.8 eV off."}, "notes": ["Charges from +6 to 0 were calculated, in a supercell of 108 atoms whose images lie 10.5 Å apart. There, at one mean-value k-point, away from Γ, VASP relaxed 23 defect structures with PBEsol, and then, with r²SCAN, the best at each charge that the defect held. A relaxation stops, often at its first step in the second functional, once it is predicted to gain under 4 meV more in the first or 8 meV in the second, and that gain is counted. One that runs out of steps may have up to 50 meV left. The size correction (after Kumagai and Oba) uses a static permittivity of 18 to 25 by axis.", "The remaining notes are on the crystal's structure and ground state.", "A real form can lie above another if it is made at high pressure or temperature. DFT can also misrank two forms, as r²SCAN puts rutile above anatase, and hcp Co above bcc.", "In a wide-gap oxide of Ti, V, Nb, Ta, Mo or W, the gap in r²SCAN is typically 0 to 15% below the measured edge of absorption, by our tests."], "caution": "Some of these results are doubtful; see the notes after them.", "structure": {"cell": {"a": 16.578, "b": 8.89, "c": 5.529}, "sites": [["La", "2a", 0, 0.0371, 0], ["La", "2a", 0, 0.7106, 0.4158], ["La", "4b", 0.1598, 0.0059, 0.5065], ["La", "4b", 0.1811, 0.3411, 0.0371], ["W", "2a", 0, 0.2492, 0.5205], ["W", "4b", 0.1682, 0.7299, 0.989], ["O", "2a", 0, 0.0077, 0.5414], ["O", "2a", 0, 0.4482, 0.5373], ["O", "4b", 0.0794, 0.2117, 0.2743], ["O", "4b", 0.0837, 0.2139, 0.7565], ["O", "4b", 0.0957, 0.874, 0.17], ["O", "4b", 0.0996, 0.7709, 0.7283], ["O", "4b", 0.1108, 0.5828, 0.1494], ["O", "4b", 0.2296, 0.572, 0.8593], ["O", "4b", 0.2416, 0.798, 0.231], ["O", "4b", 0.2449, 0.8608, 0.7701]], "relaxed_in": "r²SCAN", "starting_structure": "a measured one from the Crystallography Open Database"}, "values": {"host_band_gap_eV": 4.34, "growth_for_these_energies": {"favours_the_defect": "most", "chemical_potentials_from_elements_at_0_K_eV": {"W": 0.0}, "in_equilibrium_with": ["elemental W"]}, "opposite_growth": {"chemical_potentials_from_elements_at_0_K_eV": {"W": -7.52}, "in_equilibrium_with": ["O₂ gas at 1000 K and 1 bar", "solid La₆WO₁₂ from the Materials Project"], "adds_to_formation_energy_eV": 7.52}, "unpaired_electrons": {"+6": 0, "+5": 1, "+4": 0, "+3": 1, "+2": 2, "+1": 1, "0": 0}}, "ground_state": {"method": "r²SCAN", "program": "our DFT code", "energy_above_hull_meV_per_atom": 7, "magnetic_order": "none"}, "notes_on_the_results": {"notes": ["Aligned by the mean electrostatic potential, HSE06's valence-band top lies 0.70 eV below r²SCAN's, and its conduction-band bottom 0.43 eV above r²SCAN's, whose gap is 3.21 eV with the supercell's settings. These values leave out spin–orbit coupling, which narrows the ground state's gap by 0.04 eV. Unless it is said below, a deep level stays put while those edges move, so its depth changes by that edge's shift.", "At a charge of +3, with one unpaired electron and 66% of the atoms' spin on one W, it has 6 O at 1.99 to 2.11 Å, and 2 O atoms have moved 0.7 to 0.9 Å towards it. At a charge of +5, with one unpaired electron and 73% of the atoms' spin on one W, it has 5 O at 1.84 to 1.95 Å. At a charge of +2, with two unpaired electrons and 65% of the atoms' spin on one W, it has 6 O at 2.03 to 2.15 Å, and 2 O atoms have moved 0.7 to 0.8 Å towards it. At a charge of +6, it has 5 O at 1.81 to 1.91 Å, and one La atom has moved 0.7 Å away from it. At a charge of +1, with one unpaired electron and 76% of the atoms' spin on one W, it has 6 O at 2.03 to 2.18 Å, and 3 O atoms have moved 0.6 to 0.8 Å off their sites.", "At a charge of +6 the defect can capture an electron from the conduction-band bottom, which frees 2.26 eV. The atoms then move, by 3.0 amu^½ Å in mass-weighted distance, and give 0.90 eV to phonons, so the emission peaks at 1.36 eV. Of that relaxation, 0.36 eV is the correction for the cell's size, mostly for the ions' polarisation beyond it. The motion and its forces are only those within the cell. By the forces that set off that motion, the phonons' mean energy is 66 meV, and so the Huang–Rhys factor is 14. That makes the band 0.57 eV wide at half its height in the cold, and 0.62 eV at 300 K. The two states' parabolas cross 0.51 eV up, which is the classical barrier to capture without light. Any error in HSE06's gap passes into these energies. Stiff modes rule the phonons' mean energy, so the Huang–Rhys factor is a lower bound. The electron is taken from its band's edge, though by this method it first traps itself in this crystal, by 0.62 eV, which would lower the zero-phonon line by as much. In our tests in GaN, this method's emission peaks were 0.15 to 0.9 eV too low.", "Where W has a partly filled d or f shell, its levels are less sure, since r²SCAN misplaces such a shell. No run was made at a negative charge, since the search stops where PBEsol shows no level of the defect's own for more electrons, so such a state isn't ruled out. At a charge of +6 the correction for the cell's size is 3.0 eV. It takes the charge as a point, and hasn't been tested here at so high a charge, so what rests on that state is less sure than usual.", "The closed shell at a charge of +4 came out unstable beside a stable open one, from whose structure it wasn't started. So a lower form or spin of it may have been missed, and its energy and levels aren't settled. That charge may be the lowest in mid-gap, so the energy there isn't settled.", "These numbers aren't settled, and are only for information. The charges that came out stable are +6, +5, +3, +2, +1 and 0. With the Fermi level at the valence-band top, the formation energy came out at −8.46 eV at a charge of +4. Counted from the valence-band top, the runs put the level (+5/+3) at 2.68 eV. In mid-gap the formation energy came out at −0.55 eV.", "O₂ is taken as no richer than at 1000 K and 1 bar, and all else is at 0 K. With the Fermi level less than 2.28 eV above the valence-band top its energy is below zero, so it would form until it had pushed the Fermi level back.", "The size correction reaches 3.0 eV, so the energy at a charge of +6 and +5 is less sure. Its structure at a charge of +4 and 0 isn't described here, and may differ by bonds that are broken or made. Each charge's spin was chosen in PBEsol, at a k-point that splits degenerate levels, so a higher one may be the true one. Only its likeliest places were calculated, so a lower one may have been missed. Only the nearest neighbours are listed, so longer bonds may be left out. In such a compound of W, HSE06's gap may be too wide as well as too narrow, and the levels' depths err with it. The edges' error also passes into the formation energies of charged states, and of those with a shallow or localised carrier.", "The remaining notes are on the crystal's structure and ground state.", "The crystal lies 7 meV per atom above another structure of this formula, one from the Materials Project in space group P2_12_12_1."]}, "run_times": {"this_property": ["Our DFT code, r²SCAN single point (54 atoms, 12 k-points): 43 s on 4 vCPUs (AMD EPYC).", "Our DFT code, HSE06 single point with band energies (54 atoms, 8 k-points, bands at 2 k-points): 6.3 min on 32 vCPUs (AMD EPYC).", "Our DFT code, r²SCAN single point with band energies (54 atoms, 30 k-points, bands at 4 k-points): 30 s on 16 vCPUs (AMD EPYC).", "Our DFT code, r²SCAN DFPT Γ-point phonons, permittivity and Born charges with their ground state (54 atoms, 12 k-points, further k-points of its own for the field's response): 8.0 min on 16 vCPUs (AMD EPYC).", "pydefect, finite-size charge corrections, 29 runs: 2 to 4 s each on 4 vCPUs, summing to 73 s.", "Its runs, timed or not, include those on the perfect crystal, and any on an element, but not those behind its hull of competing phases."]}}